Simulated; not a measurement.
{"formula": "K4La3PuO8", "space_group": "R-3m", "property": "magnetic ground state among collinear orders", "method": {"name": "r²SCAN+U (U = 1 eV on Pu)", "program": "dft", "known_error": "Our tests don't give its error for the magnetic order of a compound of Np or Pu, and it can choose the wrong order, or give one to a crystal that really has none."}, "notes": ["The moments are spins alone, and a site's is that within a sphere whose radius is about 0.4 of its atom's shortest bond.", "The values with spin–orbit coupling rest on a further run, with no atom moved and the spins started along c. All the others leave it out. A small change in an actinide's spin doesn't show that the coupling matters little.", "The moments on plutonium are the spins alone, without the orbital moment, which opposes the spin and is usually as large or larger. The real moments on plutonium, and their order, may be quite different, or they may vanish. With five 5f electrons plutonium's real moment is about 1 μB at most, and with six it is zero, so a larger spin here doesn't mean a larger real moment.", "With spin–orbit coupling a gap in r²SCAN+U is usually too narrow, so it needn't be nearer the real one than the gap without."], "caution": "Some of these results are doubtful; see the notes after them.", "values": {"magnetic_order": "antiferromagnetic", "kind_of_order_is_decided_in_this_method": true, "net_moment_μB_per_formula_unit": 0.0, "site_moments_μB": {"Pu": [4.43, -4.43]}, "with_spin_orbit": {"sizes_of_spin_moments_μB": {"Pu": 4.27}}, "without_it_on_the_same_k_points": {"sizes_of_spin_moments_μB": {"Pu": 4.43}}, "list_of_orders": [{"order": "the ground state's order (spins opposed in half of the Pu–Pu pairs at 7.37 Å, all at 7.39 Å and half at 7.53 Å)", "energy_meV_per_magnetic_atom": 0.0}, {"order": "parallel spins", "energy_meV_per_magnetic_atom": 0}, {"order": "spins opposed in none of the Pu–Pu pairs at 7.37 Å, none at 7.39 Å and all at 7.53 Å", "energy_meV_per_magnetic_atom": 0.0}, {"order": "spins opposed in all of the Pu–Pu pairs at 7.37 Å, none at 7.39 Å and none at 7.53 Å", "energy_meV_per_magnetic_atom": 0.1}]}, "structure": {"cell": {"a": 7.379, "c": 18.641}, "sites": [["K", "3a", 0, 0, 0], ["K", "9e", 0.5, 0, 0], ["La", "9d", 0.5, 0, 0.5], ["Pu", "3b", 0, 0, 0.5], ["O", "6c", 0, 0, 0.2311], ["O", "18h", 0.1639, 0.8361, 0.5642]], "relaxed_in": "r²SCAN+U (U = 1 eV on Pu)", "starting_structure": "a calculated one from the Alexandria database"}, "ground_state": {"method": "r²SCAN+U", "program": "dft", "energy_above_hull_meV_per_atom": 2}, "notes_on_the_results": {"notes": ["By their coarse meshes of k-points, the list's energies can be several meV off.", "Spins are opposed in 2/3 of the Pu–Pu pairs at 7.38 Å and in 2/3 at 7.53 Å. The spins form alternating (012) layers, 5.3 Å apart. With its spins parallel, the net moment is 5.00 μB per formula unit, which counts the spin outside the spheres too.", "This is the lowest state found from five collinear starts. The list's distances and energies, per Pu, are from rougher runs with fewer k-points, on the structure relaxed from parallel spins. With the two compared states relaxed and with the full k-points, this state lies 2.9 meV per Pu below parallel spins. The list leaves out further states, from +0.3 up.", "The electrons with a U may settle in several states, and this is the lowest that a search found in this cell. The orbitals with a U have less symmetry than the starting structure, and the atoms were free to follow. A run that starts from free atoms' orbitals, with high parallel spins, ends instead in a metal. That lies 29 meV per atom above the lowest state that a search of the orbitals finds, with both on a starting guess that a learned potential had relaxed and DFT hadn't.", "The ground state's band edges weren't searched for again with spin–orbit coupling, so its gap with that may be too wide."]}}